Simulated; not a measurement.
{"material": "amorphous Zr₈₆Ba₁₄ oxide", "nominal_atomic_percent": {"Ba": 4.9, "O": 65.03, "Zr": 30.07}, "how_its_cells_were_made": "The learned potential PET-MAD-S 1.6 cooled 6 melts of about 100 atoms (starting temperature 3800 to 4300 K) at 84 to 250 K/ps, with its pressure corrected to DFT's, to 45% of their starting temperature, and then to 300 K in a few ps. VASP, in r²SCAN+rVV10 without spin, then relaxed each glass's atoms and volume at 0 K. Springs kept the hot anions from pairing. So fast a quench leaves more disorder than a real glass has, and the composition may really crystallise or unmix.", "cell": "Number 4 of 6. One cell's values scatter about the glass's.", "atoms_in_the_cell": {"Ba": 5, "O": 65, "Zr": 30}, "structure": {"method": "A learned potential's quench, last relaxed in r²SCAN+rVV10 by our DFT code.", "cubic_cell_side_angstrom": 11.199, "positions_angstrom": {"Ba": [[9.49, 8.92, 7.9], [6.46, 7.86, 0.73], [0.76, 10.35, 4.29], [4.44, 0.86, 2.25], [6.24, 3.75, 0.36]], "O": [[0.73, 0.9, 6.46], [7.34, 5.9, 10.2], [4.63, 6.21, 4.68], [2.07, 8.42, 8.58], [1.27, 8.02, 5.67], [5.57, 4.69, 7.37], [9.77, 10.7, 5.8], [7.1, 5.24, 5.18], [3.02, 1.23, 7.38], [9.48, 6.98, 4.98], [11.0, 8.07, 2.89], [7.46, 10.23, 9.03], [0.02, 5.21, 5.92], [0.25, 1.78, 10.36], [7.58, 1.98, 9.43], [7.63, 6.75, 7.15], [8.28, 4.16, 8.03], [4.66, 5.87, 1.34], [5.2, 3.77, 3.37], [11.02, 4.98, 3.14], [5.53, 0.45, 7.68], [2.46, 3.74, 3.94], [9.0, 1.01, 0.09], [1.89, 2.05, 1.39], [4.01, 8.05, 11.04], [3.0, 0.93, 4.61], [5.02, 7.52, 7.15], [1.39, 3.33, 7.51], [10.14, 6.25, 7.98], [0.25, 9.71, 11.03], [10.77, 0.29, 2.14], [9.56, 7.75, 10.24], [6.9, 7.82, 3.68], [2.04, 0.08, 9.66], [3.6, 3.49, 6.33], [7.39, 10.38, 1.06], [10.8, 5.82, 0.16], [8.78, 4.06, 11.07], [7.99, 4.39, 2.6], [8.67, 1.3, 4.09], [2.61, 5.86, 7.29], [6.19, 2.61, 5.61], [2.55, 10.52, 1.0], [4.3, 10.09, 9.38], [8.97, 6.99, 1.64], [2.22, 6.55, 3.42], [10.85, 4.14, 9.42], [3.93, 9.68, 6.41], [2.02, 5.12, 9.67], [2.69, 2.63, 9.71], [5.34, 1.02, 10.91], [7.02, 9.21, 6.28], [4.56, 5.43, 9.69], [5.84, 0.06, 4.54], [5.1, 2.74, 8.79], [7.11, 1.83, 2.19], [10.86, 3.33, 1.17], [1.59, 7.52, 0.1], [6.16, 8.07, 9.39], [10.22, 1.73, 8.1], [8.62, 9.98, 3.48], [7.97, 1.11, 6.68], [2.31, 4.69, 1.19], [0.25, 2.22, 4.44], [8.98, 3.42, 5.45]], "Zr": [[6.36, 7.2, 5.47], [3.62, 5.26, 2.93], [9.94, 1.55, 6.01], [4.08, 0.93, 9.26], [8.89, 7.99, 3.38], [1.23, 3.65, 10.94], [6.86, 2.66, 7.63], [8.67, 0.42, 2.12], [7.72, 10.83, 5.24], [0.49, 6.61, 4.35], [3.21, 6.25, 11.09], [9.49, 2.51, 9.91], [9.33, 5.75, 9.82], [0.86, 0.34, 0.59], [6.2, 6.26, 8.61], [2.86, 7.88, 6.92], [3.6, 4.11, 8.36], [2.52, 9.29, 10.45], [7.19, 0.23, 10.53], [10.87, 7.88, 0.58], [1.11, 1.43, 8.42], [7.44, 3.0, 3.89], [2.03, 2.4, 5.63], [5.11, 4.34, 5.38], [4.42, 0.31, 5.95], [0.72, 5.22, 7.84], [5.73, 9.45, 8.07], [8.98, 5.28, 6.29], [0.88, 3.18, 2.81], [9.62, 4.92, 1.65]]}}, "density": {"method": "The volume that VASP's r²SCAN+rVV10 gave after the learned potential's quench.", "known_error": "It was 4% from the measured density (root mean square) in 45 oxide glasses and dense films.", "g_per_cm3": 5.28}, "thermal_conductivity": {"method": "Calculated by the harmonic theory of Allen and Feldman, in r²SCAN+rVV10 without spin, by our plane-wave PAW DFT code. That relaxed the cell's atoms again at its volume, to 0.003 eV/Å, and found its force constants by perturbation theory, at 500 eV and Γ. They were interpolated to 4×4×4 wavevectors, with the long-ranged forces of the Born charges. A mode's diffusivity sums its couplings to the others by the heat flux, and we gave that sum's delta function a Gaussian's standard deviation of 1.1 meV, which is four spacings of the lower half of the modes. The modes have Bose–Einstein statistics, and the structure is frozen at every temperature. Anharmonicity, the long free paths of sound waves, any electrons' heat and a film's interfaces are left out.", "known_error": "It usually reads low, and it failed its check on films. For about 55 bulk oxide glasses at room temperature, it gave a median 0.8 of the measured value, and 0.65 to 1.1 for eight in ten. About a quarter of those were measured as diffusivities, which we multiplied by our own heat capacities. For 19 oxide and nitride films the median was 0.8 too, but that range was 0.5 to 1.6, and it predicted the changes between one laboratory's films no better than assuming none. In–Zn and In–Ga–Zn oxides read 0.45 to 0.75, and no oxide of Hf or Zr could be checked. Other temperatures are nearly unchecked, and the cold values can be much lower still, as Si₃N₄'s was at 100 K.", "at_300_k_w_per_m_k": 0.83, "along_x_y_and_z_at_300_k_w_per_m_k": [0.848, 0.802, 0.841], "by_temperature_w_per_m_k": {"100 K": 0.407, "150 K": 0.572, "200 K": 0.691, "250 K": 0.773, "300 K": 0.83, "400 K": 0.9, "500 K": 0.937, "600 K": 0.96}}, "dielectric_response": {"method": "Perturbation theory in r²SCAN+rVV10 by our DFT code, on a shifted 2×2×2 mesh, with the ions' part from the harmonic modes at Γ. One soft mode can dominate that part in a cell.", "known_error": "These weren't themselves checked against measurements. In 356 oxide cells both constants were a median 2% above those of a method in VASP, whose static constant erred by about 25% against measured oxides. That one was 1.6 to 1.8 times too high for five of nine films with much La or Zr, and only 0.4 to 0.6 of the four highest measured constants, those of Nb₂O₅, SrTa₂O₆, LaLuO₃ and a bismuth borate.", "electronic_dielectric_constant": 4.28, "static_dielectric_constant": 19.3, "mean_born_charges_e": {"Ba": 2.9, "O": -2.51, "Zr": 4.96}}, "notes_on_the_results": {"remarks": ["1 of the 6 melts showed Bragg peaks at first, and ended amorphous only when cooled again, faster."]}, "run_times": ["r²SCAN+rVV10 relaxation, perturbation theory with a field and Allen–Feldman sums in our DFT code (100 atoms): 600 s on 16 vCPUs (AMD EPYC)."]}